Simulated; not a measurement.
{"formula": "CsCN3O6", "space_group": "P2_1/c", "property": "refractive index and optical absorption", "method": {"name": "r²SCAN by independent particles, moved to HSE06's gap, without excitons, local fields, phonons or spin–orbit coupling", "program": "dft", "known_error": "In our tests on 54 crystals with direct gaps over 1.2 eV, it missed the refractive index measured below the gap by 3% on average, while Abbe numbers were about a quarter too high, and absorption near the edge was often only half the measured."}, "notes": ["Local fields, which are strong in a molecule or a molecular ion, would lower the index most along its bonds, and can halve the birefringence, though they hardly changed a carbonate's.", "The onsets share the error of HSE06's gap. In our tests on 150 semiconductors to which it gave 1 to 4 eV, HSE06 missed the measured gap by 0.3 eV on average, and was up to about 1 eV too narrow in ionic ones.", "Coordinates of k are in the reciprocal axes of the conventional cell.", "The remaining notes are on the crystal's structure and ground state.", "The gap in r²SCAN is typically 20 to 30% too narrow, by our tests."], "values": {"refractive_index_at_long_wavelengths": 1.78, "electronic_permittivity": 3.16, "refractive_index_at_589_nm": 1.86, "refractive_index_at_589_nm_by_polarisation": {"nearly perpendicular to the ab plane": 1.75, "along b": 1.82, "at 7° from a": 1.99}, "birefringence_at_long_wavelengths": 0.2, "birefringence_at_589_nm": 0.234, "abbe_number": 12, "onset_of_direct_absorption_at_1_per_μm_eV": 3.64, "onset_above_band_gap_eV": 0.02, "onset_of_direct_absorption_at_10_per_μm_eV": 3.64, "direct_absorption_at_589_nm_per_μm": 0, "efficiency_of_an_ideal_solar_cell_0.5_μm_thick_by_direct_absorption_percent": 0.8}, "structure": {"cell": {"a": 8.147, "b": 8.396, "c": 11.494, "beta": 124.97}, "sites": [["Cs", "4e", 0.1216, 0.1204, 0.3842], ["C", "4e", 0.4, 0.6006, 0.6213], ["N", "4e", 0.2766, 0.5173, 0.6522], ["N", "4e", 0.3178, 0.7207, 0.519], ["N", "4e", 0.4021, 0.0487, 0.8107], ["O", "4e", 0.1332, 0.7394, 0.4463], ["O", "4e", 0.1526, 0.5926, 0.6586], ["O", "4e", 0.301, 0.1275, 0.1714], ["O", "4e", 0.3101, 0.0731, 0.865], ["O", "4e", 0.3242, 0.5204, 0.1951], ["O", "4e", 0.4289, 0.6958, 1.0034]], "relaxed_in": "r²SCAN", "starting_structure": "a measured one from the Crystallography Open Database"}, "ground_state": {"method": "r²SCAN", "program": "dft", "energy_above_hull_meV_per_atom": 473, "magnetic_order": "none"}, "notes_on_the_results": {"notes": ["Every transition is moved up by 1.07 eV, which makes the least direct gap 3.64 eV, as in HSE06. That is also its band gap, to within 0.02 eV.", "The transition across r²SCAN's least direct gap, at a point near k = (0.44, 0.01, −0.17), is weak: its Kane energy 2|p|²/m is 0.23 eV, as a mean over polarisations. The first transition at that point whose mean Kane energy is 1 eV or more lies 2.02 eV higher. But absorption is strong just above that gap, so the transition across the least direct gap doesn't describe the edge.", "The polarisations' onsets lie close together: their spread, from where one reaches 1 per μm to where all do, is 0.05 eV.", "Up to 11 eV, the mean ε₂, smoothed by 0.1 eV, has 6 peaks, of which the lowest in energy and the most prominent are 4.4 at 4.0 eV, 3.0 at 4.5 eV, 4.9 at 5.7 eV and 0.82 at 7.9 eV."]}, "run_times": {"this_property": ["HSE06 single point with band energies (44 atoms, 3×3×3 k-mesh, bands at 9 k-points): 43 s on 32 vCPUs (AMD EPYC).", "r²SCAN single point with independent-particle optics (44 atoms, 30 k-points, 263 bands, k·p interpolation between the k-points): 35 s on 16 vCPUs (AMD EPYC).", "r²SCAN single point with independent-particle optics (44 atoms, 30 k-points, 1 k-point for the optics, 70 empty bands): 23 s on 16 vCPUs (AMD EPYC).", "Together these used 38 vCPU-minutes."]}}